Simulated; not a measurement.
{"formula": "CsGd2CuSe3S", "space_group": "Cmcm", "property": "orbital make-up of the electronic states", "method": {"name": "r²SCAN+rVV10, with Löwdin's projections of the states", "program": "our DFT code", "known_error": "In our tests on 61 crystals, our DFT code and VASP agreed within 0.05 eV on a centre and 1 point on a share nine times in ten, but another choice of orbitals often changes a share by 10 to 60% of itself, and typically moves a centre by 0.1 eV, or by 0.3 for an early metal's d and 0.7 for a metal's p."}, "notes": ["Our DFT code projects the states on free atoms' orbitals, made orthogonal by Löwdin's method, and our own script averages over energy, so counts and shares are approximate.", "A shell's centre is the mean energy of the middle 80% of its filled states, over all its element's atoms, and its marks are the means around their 10% and 90% points. Its count includes its share of the bonds, so a formally empty shell has one too.", "r²SCAN puts Gd's filled 4f states about 3 eV too high, and its empty ones too low.", "Energies are from the valence-band top, and states are counted down to −12 eV, or −17 for Cs 5p, Gd 5d, Se 4p and S 3p. A shell may have gaps between its marks, so its centre is a mean and needn't be a level. Weight in a distant band can pull a mark far out, and the centre too.", "The shares of the highest filled and the lowest empty state are means over any states that are degenerate with them. Those within 0.3 eV can differ, since a flatter band nearby can outweigh that state.", "The rest of the states lies in shells that aren't named, such as most elements' outer s, or in no orbital, as between the atoms. Most metals' empty p shells aren't projected on, so their neighbours' counts and shares take in part of that weight.", "The empty d shell of Cs isn't projected on, so the other atoms' shares take in part of that weight.", "The d shell of Gd is wide enough to take in part of the neighbours' states, so its weight in the filled states can be too high.", "These states are calculated without spin–orbit coupling, which would split Cs 5p, Gd 4f and Se 4p.", "The remaining notes are on the crystal's structure and ground state.", "The gap in r²SCAN+rVV10 is typically 20 to 30% too narrow, by our tests.", "r²SCAN+rVV10 can choose the wrong magnetic order, or give one to a crystal that really has none."], "values": {"filled_shells": {"Cs 5p": {"electrons_per_atom": 6.0, "centre_eV": -8.06, "lower_mark_eV": -8.4, "upper_mark_eV": -7.2}, "Gd 5d": {"electrons_per_atom": 1.8, "centre_eV": null, "lower_mark_eV": null, "upper_mark_eV": -1.2}, "Gd 4f": {"electrons_per_atom": 7.1, "centre_eV": -5.04, "lower_mark_eV": -5.1, "upper_mark_eV": -5.0}, "Cu 3d": {"electrons_per_atom": 9.7, "centre_eV": -1.73, "lower_mark_eV": -3.3, "upper_mark_eV": -0.5}, "Se 4p": {"electrons_per_atom": 4.8, "centre_eV": -2.45, "lower_mark_eV": -4.0, "upper_mark_eV": -1.0}, "S 3p": {"electrons_per_atom": 4.9, "centre_eV": -2.99, "lower_mark_eV": -4.6, "upper_mark_eV": -0.6}}, "shares_within_0.3_eV_of_the_valence_band_top_percent": {"Cu 3d": 41, "Se 4p": 27, "S 3p": 23, "Gd 5d": 3, "Gd 4f": 2, "the rest": 4}, "shares_within_0.3_eV_of_the_conduction_band_bottom_percent": {"Gd 5d": 69, "Gd 4f": 12, "Se 4p": 9, "Cu 3d": 1, "the rest": 9}, "shares_of_the_highest_filled_state_percent": {"Cu 3d": 38, "S 3p": 28, "Se 4p": 25, "Gd 5d": 2, "Gd 4f": 2, "the rest": 5}, "shares_of_the_lowest_empty_state_percent": {"Gd 5d": 72, "Se 4p": 8, "Gd 4f": 4, "Cu 3d": 3, "S 3p": 1, "the rest": 12}}, "structure": {"cell": {"a": 4.115, "b": 14.482, "c": 14.273}, "sites": [["Cs", "4c", 0, 0.0982, 0.25], ["Gd", "8f", 0, 0.3655, 0.0654], ["Cu", "4c", 0, 0.8352, 0.25], ["Se", "4a", 0, 0, 0], ["Se", "8f", 0, 0.2622, 0.6096], ["S", "4c", 0, 0.414, 0.25]], "relaxed_in": "r²SCAN+rVV10", "starting_structure": "a calculated one from the Open Quantum Materials Database"}, "ground_state": {"method": "r²SCAN+rVV10", "program": "our DFT code", "energy_above_hull_meV_per_atom": 0, "magnetic_order": "antiferromagnetic"}, "notes_on_the_results": {"notes": ["Part of Gd 5d lies far down, among the s bands, which pull its lower mark down to −11.7 eV, and can pull its centre too, which comes out at −3.60 eV, so neither is given as a value.", "The highest energy at which Cs 5p holds most of the states is −7.67 eV, and the next band begins 2.45 eV above that."]}, "run_times": {"this_property": ["Our DFT code, r²SCAN+rVV10 single point with density of states (16 atoms, 147 k-points, 784-point k-mesh for the density of states, spin-polarised): 13 min on 16 vCPUs (Intel Xeon)."]}}